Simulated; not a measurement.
{"formula": "AcCuOS", "space_group": "P4/nmm", "property": "spin–orbit splittings at the band edges", "method": {"name": "r²SCAN with spin–orbit coupling", "program": "dft", "known_error": "In our tests on 11 semiconductors with no atom heavier than tellurium, r²SCAN's split-off energies were typically 5% under the measured ones (in Carrier and Wei, arXiv:cond-mat/0403409), while its gaps are usually too narrow, and its spin splittings have had only one test against measurement (Sakano et al., arXiv:1205.3005)."}, "notes": ["The bands, and so the gap, were made self-consistent with spin–orbit coupling, with no atom moved.", "The crystal has an inversion, which with time reversal keeps every level twofold, so no band's spins are split.", "The remaining notes are on the crystal's structure and ground state.", "r²SCAN puts Cu's and Ag's filled d levels too high, so such a compound's gap is typically 0.6 to 1.1 eV too narrow, and can close."], "values": {"r²SCAN_gap_without_the_coupling_eV": 1.96, "r²SCAN_gap_with_the_coupling_eV": 1.96, "valence_top_at": "Γ", "conduction_bottom_at": "Γ", "valence_spin_splitting_meV": 0, "valence_spin_splitting_coefficient_α_eV_Å": 0, "conduction_spin_splitting_meV": 0, "conduction_spin_splitting_coefficient_α_eV_Å": 0}, "structure": {"origin_choice": 2, "cell": {"a": 4.085, "c": 8.706}, "sites": [["Cu", "2a", 0.75, 0.25, 0], ["Ac", "2c", 0.25, 0.25, 0.3462], ["O", "2b", 0.75, 0.25, 0.5], ["S", "2c", 0.25, 0.25, 0.8508]], "relaxed_in": "r²SCAN", "starting_structure": "a calculated one from the Alexandria database"}, "ground_state": {"method": "r²SCAN", "program": "dft", "energy_above_hull_meV_per_atom": 0, "magnetic_order": "none"}, "notes_on_the_results": {"notes": ["Without the coupling, the valence edge at Γ has three levels within 215 meV. With it, the second pair of levels there lies 13 meV lower than the first, and the third 219 meV lower. The closest fit to one threefold level has a split-off energy of 18 meV. That doesn't count as a value, since unrelated levels can fit so small an energy by chance.", "Without the coupling, the conduction edge isn't a threefold level that lies clear of the other bands, so it gets no split-off energy."]}, "run_times": {"this_property": ["r²SCAN+SOC single point with band energies (8 atoms, 64 k-points, with a search for the band edges over many further k-points): 77 s on 16 vCPUs (Intel Xeon)."]}}